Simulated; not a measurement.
{"reaction": "Ge(NEtMe)4 → GeH(NEtMe)3 + MeN=CHMe", "what": "β-Hydride elimination from NEtMe in tetrakis(ethylmethylamino)germane, in the gas", "ligands": {"NEtMe": "ethylmethylamido"}, "about": "Each species is calculated as one uncharged molecule in vacuum, in its lowest form found, whatever its form in a real solid, liquid or vapour. Molecules are chosen to fill series, and some have never been made.", "series": ["β-Hydride elimination from NEtMe in M(NEtMe)4, in the gas", "β-Hydride elimination from X in GeX4, in the gas", "β-Hydride elimination from NEtMe in Ge(NEtMe)Z3, in the gas"], "method": {"program": "The DFT code, in Gaussian basis sets, with all electrons and scalar relativity (X2C).", "structures": "Shapes, conformers and spins were searched with the learned potential OrbMol-v2. The lowest few of each spin were then relaxed in PBE0-D3(BJ), which also gave the harmonic vibrations. That used x2c-TZVPPall on C and H, and the energies' basis on other atoms.", "energies": "Single points on those structures, each with a search for lower electronic states, in x2c-TZVPPall (quadruple zeta from K on) with added diffuse functions, and with no counterpoise correction. Open shells are unrestricted, and so is a singlet where that lowers it. Each species has the spin that is lowest in ωB97M-V, which is the main method. ωB97M(2) is a double hybrid.", "thermal_terms": "An ideal gas at 1 bar, of rigid rotors with PBE0-D3(BJ)'s unscaled harmonic vibrations. The entropy of modes under about 100 cm⁻¹ is damped by Grimme's formula. Only one conformer counts, so entropies and free energies of floppy molecules are rough. All the methods share these terms, and the spin–orbit shift.", "charges_and_bond_orders": "Intrinsic charges and spin populations come from the DFT code's own form of intrinsic atomic orbitals, and bond orders are Wiberg–Mayer indices in similar orbitals.", "spin_orbit_coupling": "Only degenerate radicals' first-order lowering is counted, from their PBE0 orbitals, or for a free atom from the DFT code's built-in PBE atom."}, "check_against_measurements": "This kind of step is unchecked, as the check had no such case. On 16 measured enthalpies of reductive elimination (of H2, CH4, SiH4 or a halogen, mostly from groups 13 and 14), ωB97M-V is off by a mean of 11 kJ/mol (3.7%), and passes the marks that were set beforehand.", "check_of_the_search": "Of 139 random reactions that were searched again, with 2.5 times the effort and other random starts, 0 of 263 species and 2 of 32 saddles came out over 4 kJ/mol lower. The largest fall in a barrier was 41 kJ/mol (13%). The reaction enthalpies moved by a mean of 0.1 kJ/mol (0.04%). That leaves out 1 whose repeat hadn't ended.", "products_less_reactants": {"enthalpy_at_298_K_kJ_per_mol": {"ωB97M-V": 105.5, "PBE0-D3(BJ)": 106.3, "r²SCAN-D4": 97.7, "ωB97M(2)": 103.1}, "agreement": "The 4 values agree on its sign. They span 9 kJ/mol, or 8% of ωB97M-V's.", "its_parts_kJ_per_mol": {"ωB97M-V electronic energy": 122.6, "spin–orbit shift": 0.0, "PBE0-D3(BJ) zero-point energy": -18.7, "heating to 298 K": 1.7}, "PBE0-D3(BJ)_entropy_at_298_K_J_per_mol_K": 213, "ωB97M-V_Gibbs_energy_at_1_bar_kJ_per_mol": {"298 K": 42, "500 K": -2, "700 K": -46}, "D3(BJ)_dispersion's_part_of_PBE0's_value_kJ_per_mol": 34.2}, "barrier": {"path": "One step, in the reactant's spin, in which a hydrogen moves from the ligand's β carbon to the centre, through a four-membered ring. No other mechanism was searched, and one may be faster.", "search": "It's the lowest found in 48 tries with the learned potential OrbMol-v2, refined in PBE0-D3(BJ). Only the potential's own saddle, which lies close by, was followed downhill to both sides.", "check_against_measurements": "This reaction counts as unchecked, as the check had too few cases like it. A check on 9 measured activation energies (of β-hydride elimination from alkyls of B, Al and Ga, and of the decay of SiH4, Si2H6 and GeH4) missed its marks, as only 5 gave a saddle in PBE0. With ωB97M-V added for such saddles, 9 of the same cases give one, and ωB97M-V is off by a mean of 10 kJ/mol (6.3%), and most on Si2H6, whose saddle lies under its products. Its changes between like molecules are 83% off, and too few are clear for a verdict.", "from_the_separate_reactants_to_the_saddle_without_tunnelling": {"enthalpy_at_298_K_kJ_per_mol": {"ωB97M-V": 293.4, "PBE0-D3(BJ)": 281.2, "r²SCAN-D4": 265.8, "ωB97M(2)": 292.8}, "agreement": "The 4 values agree on its sign. They span 28 kJ/mol, or 9% of ωB97M-V's.", "its_parts_kJ_per_mol": {"ωB97M-V electronic energy": 310.8, "spin–orbit shift": 0.0, "PBE0-D3(BJ) zero-point energy": -16.4, "heating to 298 K": -1.1}, "PBE0-D3(BJ)_entropy_at_298_K_J_per_mol_K": 5, "ωB97M-V_Gibbs_energy_at_1_bar_kJ_per_mol": {"298 K": 292, "500 K": 291, "700 K": 289}, "D3(BJ)_dispersion's_part_of_PBE0's_value_kJ_per_mol": 3.5}, "saddle_in_PBE0-D3(BJ)": {"imaginary_wavenumber_cm⁻¹": 845, "breaking": [{"bond": "C–H", "length_Å": 1.478, "order": 0.39}, {"bond": "Ge–N", "length_Å": 2.256, "order": 0.31}], "forming": [{"bond": "Ge–H", "length_Å": 1.781, "order": 0.34}], "moving_hydrogen's_intrinsic_charge_e": -0.12, "centre's_intrinsic_charge_e": 1.23, "atoms_Å": "Ge 0.000 0.000 0.000; C -3.461 0.781 1.210; C -2.666 -0.452 0.806; N -1.774 -0.202 -0.302; C -2.332 -0.378 -1.614; H -4.152 0.549 2.023; H -4.045 1.168 0.372; H -2.787 1.571 1.546; H -2.083 -0.808 1.659; H -3.355 -1.266 0.544; H -1.578 -0.167 -2.372; H -3.175 0.304 -1.787; H -2.700 -1.403 -1.767; C 0.134 3.265 1.897; C 1.084 2.150 1.485; N 0.502 0.827 1.535; C 0.236 0.328 2.859; H -0.224 3.129 2.919; H -0.734 3.294 1.235; H 0.634 4.235 1.847; H 1.969 2.170 2.137; H 1.440 2.339 0.472; H -0.610 0.833 3.344; H 0.015 -0.739 2.811; H 1.115 0.471 3.501; C 2.118 -3.088 -0.071; C 1.355 -1.953 0.547; N 0.087 -2.030 0.979; C -0.729 -2.986 0.277; H 2.294 -3.839 0.707; H 3.083 -2.746 -0.444; H 1.570 -3.564 -0.882; H 1.329 -1.022 -0.601; H 1.978 -1.289 1.149; H -0.378 -4.016 0.413; H -0.769 -2.800 -0.813; H -1.752 -2.942 0.648; C 1.796 1.027 -3.483; C 1.756 1.190 -1.971; N 0.432 1.124 -1.415; C -0.387 2.280 -1.683; H 1.380 0.060 -3.771; H 1.223 1.806 -3.989; H 2.824 1.085 -3.851; H 2.242 2.143 -1.699; H 2.363 0.398 -1.520; H -1.336 2.202 -1.154; H 0.103 3.213 -1.362; H -0.616 2.385 -2.751"}}, "rates": {"method": "Transition-state theory for this one path, with no tunnelling or recrossing. It's capped where the step or its reverse would outrun the collisions of hard spheres 5 Å across. It's the forward rate alone, in the high-pressure limit, so a small molecule at a reactor's pressure can be far slower, and a surface far faster. The rates aren't checked against measurements, and an error of 10 kJ/mol changes one 8-fold at 300 °C. The methods share their entropies, whose error can be tenfold too, and isn't in the spread.", "200 °C": {"log10_of_the_rate_per_s": {"ωB97M-V": -19.1, "PBE0-D3(BJ)": -17.8, "r²SCAN-D4": -16.1, "ωB97M(2)": -19.1}, "spread_across_methods_in_powers_of_ten": 3.1, "in_ωB97M-V": {"set_by": "the saddle", "ΔH_kJ_per_mol": 293, "log10_of_the_prefactor_of_exp(−ΔH/RT)_per_s": 13.2}}, "300 °C": {"log10_of_the_rate_per_s": {"ωB97M-V": -13.4, "PBE0-D3(BJ)": -12.3, "r²SCAN-D4": -10.9, "ωB97M(2)": -13.3}, "spread_across_methods_in_powers_of_ten": 2.5, "in_ωB97M-V": {"set_by": "the saddle", "ΔH_kJ_per_mol": 293, "log10_of_the_prefactor_of_exp(−ΔH/RT)_per_s": 13.3}}, "400 °C": {"log10_of_the_rate_per_s": {"ωB97M-V": -9.3, "PBE0-D3(BJ)": -8.4, "r²SCAN-D4": -7.2, "ωB97M(2)": -9.3}, "spread_across_methods_in_powers_of_ten": 2.1, "in_ωB97M-V": {"set_by": "the saddle", "ΔH_kJ_per_mol": 293, "log10_of_the_prefactor_of_exp(−ΔH/RT)_per_s": 13.4}}}, "species": [{"species": "Ge(NEtMe)4", "name": "tetrakis(ethylmethylamino)germane", "formula": "C12H32GeN4", "spin": "singlet", "starts_relaxed": {"by the learned potential": 84, "by DFT, until clearly higher": 2}, "in_PBE0-D3(BJ)": {"bonds_to_the_centre": [{"ligand": "NEtMe", "count": 4, "distances_Å": {"Ge–N": 1.824}, "bond_order": 0.83, "relaxed_force_constant_N_per_m": 338, "ligand's_intrinsic_charge_e": -0.32}], "angles_degrees": {"N–Ge–N": [104, 112]}, "centre's_charge_e": {"intrinsic": 1.29, "Bader": 2.22}, "dipole_moment_D": 0.0, "highest_filled_level_eV": -5.84, "orbital_gap_eV": 5.61, "zero_point_energy_kJ_per_mol": 1164.8, "entropy_at_298_K_J_per_mol_K": 669, "strongest_harmonic_infrared_bands_[cm⁻¹,km/mol]": [[1029, 331], [1243, 206], [2974, 366], [2998, 314], [3117, 203]], "atoms_Å": "Ge 0.000 0.000 0.000; C -3.091 1.873 -0.054; C -2.563 0.760 -0.950; N -1.785 -0.254 -0.277; C -2.540 -1.177 0.531; H -3.682 2.588 -0.632; H -2.264 2.413 0.413; H -3.730 1.481 0.739; H -3.405 0.270 -1.457; H -1.947 1.197 -1.740; H -1.871 -1.919 0.971; H -3.276 -1.712 -0.083; H -3.090 -0.700 1.356; C -0.186 -0.204 3.604; C -0.532 0.916 2.632; N 0.331 1.017 1.478; C 1.642 1.557 1.731; H 0.828 -0.098 3.994; H -0.258 -1.175 3.110; H -0.870 -0.203 4.456; H -0.513 1.878 3.162; H -1.559 0.784 2.284; H 2.240 0.961 2.435; H 2.204 1.620 0.798; H 1.566 2.570 2.146; C 3.173 -1.731 0.065; C 1.901 -1.913 0.882; N 0.670 -1.689 0.160; C 0.298 -2.729 -0.765; H 3.200 -2.406 -0.792; H 4.058 -1.934 0.674; H 3.245 -0.707 -0.309; H 1.926 -1.236 1.739; H 1.877 -2.929 1.299; H 0.176 -3.685 -0.239; H 1.030 -2.891 -1.569; H -0.655 -2.484 -1.235; C 0.104 0.059 -3.612; C 1.194 0.236 -2.562; N 0.785 0.927 -1.361; C 0.601 2.349 -1.498; H -0.721 -0.533 -3.211; H -0.298 1.020 -3.939; H 0.495 -0.453 -4.494; H 2.040 0.781 -3.002; H 1.581 -0.746 -2.279; H 0.324 2.782 -0.536; H 1.534 2.826 -1.825; H -0.178 2.629 -2.222"}}, {"species": "GeH(NEtMe)3", "name": "tris(ethylmethylamino)germane", "formula": "C9H25GeN3", "spin": "singlet", "starts_relaxed": {"by the learned potential": 48, "by DFT, until clearly higher": 2}, "in_PBE0-D3(BJ)": {"bonds_to_the_centre": [{"ligand": "H", "count": 1, "distances_Å": {"Ge–H": 1.537}, "bond_order": 0.87, "relaxed_force_constant_N_per_m": 257, "ligand's_intrinsic_charge_e": -0.13}, {"ligand": "NEtMe", "count": 3, "distances_Å": {"Ge–N": 1.825}, "bond_order": 0.85, "relaxed_force_constant_N_per_m": 329, "ligand's_intrinsic_charge_e": -0.32}], "angles_degrees": {"H–Ge–N": [105, 106, 119], "N–Ge–N": [104, 105, 119]}, "centre's_charge_e": {"intrinsic": 1.1, "Bader": 2.02}, "dipole_moment_D": 0.39, "highest_filled_level_eV": -5.76, "orbital_gap_eV": 5.55, "zero_point_energy_kJ_per_mol": 893.3, "entropy_at_298_K_J_per_mol_K": 588, "strongest_harmonic_infrared_bands_[cm⁻¹,km/mol]": [[1029, 220], [2101, 143], [2954, 270], [2980, 190], [3125, 190]], "atoms_Å": "Ge 0.000 0.000 0.000; H -0.542 1.356 0.478; C -1.741 -3.232 -0.628; C -0.901 -2.652 0.502; N -1.100 -1.244 0.755; C -2.405 -0.878 1.238; H -1.542 -2.710 -1.566; H -2.809 -3.151 -0.417; H -1.513 -4.290 -0.772; H 0.159 -2.811 0.283; H -1.111 -3.212 1.426; H -2.647 -1.438 2.151; H -3.216 -1.060 0.519; H -2.428 0.183 1.491; C 3.961 -0.732 -0.454; C 2.814 0.197 -0.089; N 1.684 -0.492 0.499; C 1.902 -0.939 1.854; H 4.782 -0.167 -0.902; H 3.632 -1.486 -1.172; H 4.356 -1.250 0.421; H 3.187 0.975 0.598; H 2.473 0.714 -0.989; H 2.243 -0.124 2.512; H 0.977 -1.342 2.267; H 2.656 -1.732 1.897; C 1.564 -0.487 -3.728; C 0.683 -0.962 -2.584; N 0.094 0.122 -1.825; C -0.987 0.798 -2.498; H 1.989 -1.340 -4.261; H 1.002 0.106 -4.452; H 2.384 0.128 -3.353; H 1.282 -1.572 -1.903; H -0.101 -1.624 -2.988; H -1.805 0.116 -2.782; H -1.408 1.573 -1.854; H -0.643 1.294 -3.411"}}, {"species": "MeN=CHMe", "name": "N-methylethanimine", "formula": "C3H7N", "smiles": "CC=NC", "spin": "singlet"}], "run_times": ["search over shapes, conformers and spins, with the learned potential OrbMol-v2, 3 runs (11 to 49 atoms): 27 to 1,790 s each on 4 vCPUs (AMD EPYC).", "PBE0-D3(BJ) relaxations and vibrations, in the DFT code (49 atoms): 670 s on 32 vCPUs (AMD EPYC).", "single points in four functionals, with PBE0's charges and bond orders, in the DFT code, 2 runs (49 atoms): 243 to 315 s each on 32 vCPUs (AMD EPYC).", "PBE0-D3(BJ) relaxations and vibrations, in the DFT code (38 atoms): 675 s on 16 vCPUs (AMD EPYC).", "single points in four functionals, with PBE0's charges and bond orders, in the DFT code (38 atoms): 267 s on 16 vCPUs (AMD EPYC).", "PBE0-D3(BJ) relaxations and vibrations, in the DFT code (11 atoms): 15 s on 4 vCPUs (AMD EPYC).", "single points in four functionals, with PBE0's charges and bond orders, in the DFT code (11 atoms): 34 s on 4 vCPUs (AMD EPYC).", "search for the saddle point, with the learned potential OrbMol-v2 (49 atoms): 5,650 s on 4 vCPUs (AMD EPYC).", "PBE0-D3(BJ) saddle search and vibrations, in the DFT code (49 atoms): 438 s on 32 vCPUs (AMD EPYC)."]}